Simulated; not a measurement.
{"material": "amorphous Al₅₄Y₃₂Sr₁₄ oxynitride with 12% N", "nominal_atomic_percent": {"Al": 22.99, "N": 6.89, "O": 50.54, "Sr": 5.96, "Y": 13.62}, "how_its_cells_were_made": "The learned potential PET-MAD-S 1.6 cooled 6 melts of about 101 atoms (starting temperature 3500 to 4100 K) at 78 to 91 K/ps, with its pressure corrected to DFT's, to 45% of their starting temperature, and then to 300 K in a few ps. VASP, in r²SCAN+rVV10 without spin, then relaxed each glass's atoms and volume at 0 K. Springs kept the hot anions from pairing. So fast a quench leaves more disorder than a real glass has, and the composition may really crystallise or unmix.", "cell": "Number 1 of 6. One cell's values scatter about the glass's.", "atoms_in_the_cell": {"Al": 23, "N": 7, "O": 51, "Sr": 6, "Y": 14}, "structure": {"method": "A learned potential's quench, last relaxed in r²SCAN+rVV10 by our DFT code.", "cubic_cell_side_angstrom": 11.083, "positions_angstrom": {"Al": [[2.48, 10.34, 4.72], [0.32, 6.24, 1.75], [9.26, 8.11, 2.42], [1.73, 1.27, 6.77], [9.71, 5.46, 10.76], [4.93, 7.81, 9.09], [3.68, 10.83, 8.56], [9.26, 5.08, 7.63], [2.62, 2.15, 3.74], [6.36, 10.07, 8.49], [7.46, 11.01, 6.37], [10.16, 2.33, 7.52], [1.82, 3.57, 0.94], [4.97, 4.19, 3.9], [5.78, 0.69, 10.94], [6.15, 2.55, 1.45], [0.99, 10.78, 2.73], [10.01, 10.85, 5.32], [10.52, 8.36, 10.93], [0.62, 7.82, 4.38], [4.95, 8.89, 6.28], [8.68, 2.6, 10.71], [10.0, 3.52, 1.52]], "N": [[0.24, 4.67, 0.79], [6.62, 9.39, 6.67], [2.55, 0.42, 3.36], [8.61, 4.25, 0.44], [5.25, 0.22, 9.27], [3.1, 4.57, 0.02], [6.91, 2.18, 10.79]], "O": [[1.64, 7.43, 5.77], [1.11, 6.46, 3.31], [4.37, 8.26, 2.14], [6.45, 10.56, 0.91], [10.81, 9.37, 9.52], [4.19, 9.13, 7.93], [7.66, 4.32, 7.88], [5.72, 4.11, 2.13], [10.13, 3.88, 6.64], [10.16, 9.46, 6.44], [4.71, 7.26, 5.74], [9.65, 6.45, 2.02], [6.5, 8.62, 9.5], [9.74, 9.17, 1.16], [10.06, 8.18, 4.0], [3.3, 1.18, 7.58], [7.07, 1.75, 2.77], [0.83, 7.39, 0.47], [2.04, 7.26, 8.57], [10.68, 0.09, 3.72], [4.37, 7.56, 10.69], [3.98, 5.56, 3.34], [1.6, 10.68, 6.19], [7.65, 8.65, 2.77], [10.32, 5.18, 9.09], [2.01, 2.42, 5.45], [6.56, 1.46, 6.21], [9.48, 3.62, 3.22], [6.67, 4.0, 4.62], [7.29, 6.5, 4.41], [5.17, 6.35, 8.19], [1.58, 9.14, 3.67], [4.33, 2.52, 4.01], [2.41, 4.38, 8.24], [4.44, 4.61, 5.75], [6.56, 6.3, 0.97], [9.91, 1.86, 0.72], [2.18, 10.44, 9.32], [9.56, 1.31, 6.17], [4.72, 1.56, 1.0], [5.18, 3.23, 8.32], [0.92, 10.63, 1.01], [7.83, 11.03, 8.16], [4.07, 9.72, 5.01], [1.73, 3.22, 2.68], [8.66, 6.59, 6.88], [9.33, 7.15, 10.43], [8.25, 10.74, 4.81], [1.69, 2.23, 10.85], [9.25, 2.26, 9.05], [0.57, 1.57, 8.02]], "Sr": [[2.65, 9.1, 0.37], [8.66, 0.02, 2.06], [8.8, 8.48, 8.4], [5.08, 0.1, 3.02], [0.42, 4.25, 4.6], [6.46, 4.98, 9.91]], "Y": [[4.4, 5.87, 1.25], [1.45, 5.59, 9.78], [0.41, 0.63, 10.29], [1.06, 9.03, 7.73], [3.21, 6.04, 7.05], [8.15, 8.29, 5.1], [7.69, 5.3, 2.59], [7.01, 2.07, 8.45], [3.48, 7.53, 3.94], [8.07, 2.39, 4.57], [4.53, 2.55, 6.31], [3.38, 2.93, 9.57], [6.28, 8.43, 0.89], [6.48, 5.62, 6.26]]}}, "density": {"method": "The volume that VASP's r²SCAN+rVV10 gave after the learned potential's quench.", "known_error": "It was 4% from the measured density (root mean square) in 45 oxide glasses and dense films.", "g_per_cm3": 4.03}, "thermal_conductivity": {"method": "Calculated by the harmonic theory of Allen and Feldman, in r²SCAN+rVV10 without spin, by our plane-wave PAW DFT code. That relaxed the cell's atoms again at its volume, to 0.003 eV/Å, and found its force constants by perturbation theory, at 500 eV and Γ. They were interpolated to 4×4×4 wavevectors, with the long-ranged forces of the Born charges. A mode's diffusivity sums its couplings to the others by the heat flux, and we gave that sum's delta function a Gaussian's standard deviation of 1.2 meV, which is four spacings of the lower half of the modes. The modes have Bose–Einstein statistics, and the structure is frozen at every temperature. Anharmonicity, the long free paths of sound waves, any electrons' heat and a film's interfaces are left out.", "known_error": "It usually reads low, and it failed its check on films. For about 55 bulk oxide glasses at room temperature, it gave a median 0.8 of the measured value, and 0.65 to 1.1 for eight in ten. About a quarter of those were measured as diffusivities, which we multiplied by our own heat capacities. For 19 oxide and nitride films the median was 0.8 too, but that range was 0.5 to 1.6, and it predicted the changes between one laboratory's films no better than assuming none. In–Zn and In–Ga–Zn oxides read 0.45 to 0.75, and no oxide of Hf or Zr could be checked. Other temperatures are nearly unchecked, and the cold values can be much lower still, as Si₃N₄'s was at 100 K.", "at_300_k_w_per_m_k": 0.858, "along_x_y_and_z_at_300_k_w_per_m_k": [0.792, 0.815, 0.967], "by_temperature_w_per_m_k": {"100 K": 0.421, "150 K": 0.59, "200 K": 0.711, "250 K": 0.797, "300 K": 0.858, "400 K": 0.936, "500 K": 0.981, "600 K": 1.01}}, "dielectric_response": {"method": "Perturbation theory in r²SCAN+rVV10 by our DFT code, on a shifted 2×2×2 mesh, with the ions' part from the harmonic modes at Γ. One soft mode can dominate that part in a cell.", "known_error": "These weren't themselves checked against measurements. In 356 oxide cells both constants were a median 2% above those of a method in VASP, whose static constant erred by about 25% against measured oxides. That one was 1.6 to 1.8 times too high for five of nine films with much La or Zr, and only 0.4 to 0.6 of the four highest measured constants, those of Nb₂O₅, SrTa₂O₆, LaLuO₃ and a bismuth borate.", "electronic_dielectric_constant": 3.4, "static_dielectric_constant": 13.8, "mean_born_charges_e": {"Al": 2.55, "N": -2.36, "O": -2.11, "Sr": 2.5, "Y": 3.6}}, "run_times": ["r²SCAN+rVV10 relaxation, perturbation theory with a field and Allen–Feldman sums in our DFT code (101 atoms): 484 s on 16 vCPUs (AMD EPYC)."]}